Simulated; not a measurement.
{"material": "amorphous Hf₆₇Al₃₃ oxide", "nominal_atomic_percent": {"Al": 11.64, "Hf": 23.63, "O": 64.73}, "how_its_cells_were_made": "The learned potential PET-MAD-S 1.6 cooled 6 melts of about 102 atoms (starting temperature 4100 to 4400 K) at 90 to 98 K/ps, with its pressure corrected to DFT's, to 45% of their starting temperature, and then to 300 K in a few ps. VASP, in r²SCAN+rVV10 without spin, then relaxed each glass's atoms and volume at 0 K. Springs kept the hot anions from pairing. So fast a quench leaves more disorder than a real glass has, and the composition may really crystallise or unmix.", "cell": "Number 2 of 6. One cell's values scatter about the glass's.", "atoms_in_the_cell": {"Al": 12, "Hf": 24, "O": 66}, "structure": {"method": "A learned potential's quench, last relaxed in r²SCAN+rVV10 by our DFT code.", "cubic_cell_side_angstrom": 10.66, "positions_angstrom": {"Al": [[9.37, 3.89, 10.45], [3.39, 4.18, 1.52], [10.59, 6.38, 8.81], [6.89, 1.73, 10.36], [3.38, 6.74, 4.42], [9.48, 7.92, 0.64], [4.72, 0.56, 5.87], [7.99, 10.17, 9.28], [6.34, 4.32, 9.98], [2.19, 0.41, 8.47], [3.01, 3.47, 9.13], [8.83, 0.78, 3.35]], "Hf": [[0.86, 0.5, 5.2], [5.54, 7.94, 6.22], [6.6, 8.89, 3.35], [10.43, 0.82, 0.33], [2.69, 5.4, 7.11], [1.63, 8.87, 10.48], [3.21, 9.81, 3.38], [4.92, 9.59, 8.99], [7.05, 7.09, 9.67], [5.96, 1.44, 3.07], [5.77, 3.05, 7.23], [0.29, 3.27, 7.87], [8.37, 1.29, 6.24], [8.58, 8.42, 6.63], [1.21, 6.38, 1.76], [2.41, 8.42, 6.84], [4.53, 7.12, 1.26], [10.62, 6.08, 4.97], [8.18, 5.14, 6.99], [8.41, 5.63, 2.34], [0.74, 3.17, 2.41], [5.69, 4.81, 4.08], [3.44, 1.22, 0.76], [2.97, 2.92, 4.85]], "O": [[1.71, 4.67, 8.78], [6.51, 8.44, 8.08], [9.52, 0.11, 4.83], [2.75, 7.18, 0.4], [5.03, 2.88, 4.09], [3.72, 3.24, 0.07], [5.4, 8.23, 10.4], [4.01, 7.06, 7.23], [9.75, 4.8, 8.97], [1.95, 6.7, 5.54], [1.8, 3.77, 6.31], [4.13, 2.17, 6.47], [9.03, 7.08, 8.15], [3.02, 0.72, 4.94], [8.27, 8.72, 10.21], [8.08, 3.05, 7.23], [9.86, 4.31, 1.45], [5.77, 1.65, 1.07], [0.99, 2.29, 4.25], [9.89, 1.58, 2.21], [10.21, 4.96, 6.57], [6.44, 4.46, 5.93], [1.29, 7.04, 7.87], [0.91, 10.58, 9.55], [2.81, 3.17, 2.8], [4.84, 8.75, 2.43], [10.04, 7.14, 2.23], [3.74, 0.58, 9.5], [8.49, 0.82, 10.36], [3.57, 8.52, 5.05], [4.53, 9.78, 6.96], [4.01, 0.84, 2.57], [2.69, 9.9, 1.15], [10.38, 1.73, 6.7], [3.68, 4.97, 5.01], [2.84, 9.05, 8.82], [2.68, 7.26, 2.88], [1.29, 9.83, 3.82], [1.63, 10.3, 6.92], [7.16, 7.27, 2.42], [0.26, 7.17, 10.41], [7.14, 9.03, 5.29], [4.43, 5.33, 2.3], [7.28, 6.82, 6.32], [5.7, 5.77, 0.06], [2.01, 2.16, 8.44], [6.98, 4.33, 2.71], [5.9, 2.77, 9.21], [0.86, 5.13, 3.42], [7.54, 10.49, 2.59], [7.7, 3.42, 0.02], [5.36, 10.54, 4.31], [10.13, 7.93, 5.6], [1.5, 1.79, 1.02], [6.37, 0.19, 9.43], [7.72, 1.82, 4.27], [5.28, 6.86, 4.46], [6.96, 5.28, 8.61], [4.16, 4.27, 8.02], [6.35, 1.16, 6.58], [10.5, 9.45, 0.84], [10.34, 2.54, 9.79], [8.61, 10.26, 7.6], [1.75, 4.64, 1.05], [8.43, 6.36, 0.31], [8.82, 5.59, 4.33]]}}, "density": {"method": "The volume that VASP's r²SCAN+rVV10 gave after the learned potential's quench.", "known_error": "It was 4% from the measured density (root mean square) in 45 oxide glasses and dense films.", "g_per_cm3": 7.76}, "thermal_conductivity": {"method": "Calculated by the harmonic theory of Allen and Feldman, in r²SCAN+rVV10 without spin, by our plane-wave PAW DFT code. That relaxed the cell's atoms again at its volume, to 0.003 eV/Å, and found its force constants by perturbation theory, at 500 eV and Γ. They were interpolated to 4×4×4 wavevectors, with the long-ranged forces of the Born charges. A mode's diffusivity sums its couplings to the others by the heat flux, and we gave that sum's delta function a Gaussian's standard deviation of 1.2 meV, which is four spacings of the lower half of the modes. The modes have Bose–Einstein statistics, and the structure is frozen at every temperature. Anharmonicity, the long free paths of sound waves, any electrons' heat and a film's interfaces are left out.", "known_error": "It usually reads low, and it failed its check on films. For about 55 bulk oxide glasses at room temperature, it gave a median 0.8 of the measured value, and 0.65 to 1.1 for eight in ten. About a quarter of those were measured as diffusivities, which we multiplied by our own heat capacities. For 19 oxide and nitride films the median was 0.8 too, but that range was 0.5 to 1.6, and it predicted the changes between one laboratory's films no better than assuming none. In–Zn and In–Ga–Zn oxides read 0.45 to 0.75, and no oxide of Hf or Zr could be checked. Other temperatures are nearly unchecked, and the cold values can be much lower still, as Si₃N₄'s was at 100 K.", "at_300_k_w_per_m_k": 0.816, "along_x_y_and_z_at_300_k_w_per_m_k": [0.844, 0.835, 0.77], "by_temperature_w_per_m_k": {"100 K": 0.37, "150 K": 0.527, "200 K": 0.652, "250 K": 0.747, "300 K": 0.816, "400 K": 0.906, "500 K": 0.957, "600 K": 0.988}}, "dielectric_response": {"method": "Perturbation theory in r²SCAN+rVV10 by our DFT code, on a shifted 2×2×2 mesh, with the ions' part from the harmonic modes at Γ. One soft mode can dominate that part in a cell.", "known_error": "These weren't themselves checked against measurements. In 356 oxide cells both constants were a median 2% above those of a method in VASP, whose static constant erred by about 25% against measured oxides. That one was 1.6 to 1.8 times too high for five of nine films with much La or Zr, and only 0.4 to 0.6 of the four highest measured constants, those of Nb₂O₅, SrTa₂O₆, LaLuO₃ and a bismuth borate.", "electronic_dielectric_constant": 3.9, "static_dielectric_constant": 14.3, "mean_born_charges_e": {"Al": 2.98, "Hf": 4.8, "O": -2.29}}, "run_times": ["r²SCAN+rVV10 relaxation, perturbation theory with a field and Allen–Feldman sums in our DFT code (102 atoms): 778 s on 16 vCPUs (AMD EPYC)."]}